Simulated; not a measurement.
{"material": "TiCo₂ on ZnO(10-10)", "family": "contacts to zinc oxide and gallium oxide", "design": {"semiconductor": "ZnO", "face": "(10-10)", "contact": "TiCo2"}, "name": "TiCo₂ on ZnO(10-10)", "semiconductor": "ZnO", "semiconductor_face": "(10-10)", "contact": "TiCo2", "contact_structure": "relaxed from COD 1525441", "contact_space_group": "Fd-3m", "spin": "parallel moments", "terminating_element": null, "segregated_element": null, "method": "Periodic cells of alternating semiconductor and contact, each with two interfaces and its own orientation of the contact, which takes the strain. The learned potential PET-MAD chose each cell's endings and arrangement. Our DFT code then relaxed all but the semiconductor's middle in r²SCAN (PAW, 480 eV). A barrier joins r²SCAN's Fermi level to the bulk's HSE06 band edges through the electrostatic potential in that middle, with spin–orbit coupling in the valence edge. It and the interface energy are means of the cell's two interfaces. The interface energy is against the bulk semiconductor and the strained contact, whose strain energy is the learned potential's, at the chemical potentials given, which are in the middle of any range that is left free, and against the pure element for any added atoms. That with no reservoir has each cell at the potentials that favour it least, of those that the two crystals allow. A relaxation has settled once its forces are under 0.12 eV/Å and the next step promises under 0.03 eV, or once they are under 0.35 eV/Å and two steps have gained under 0.03 eV.", "check_against_measurements": {"summary": "This method failed its comparison with measurements on such contacts. Against published electron barriers of 28 contacts on ZnO and β-Ga₂O₃, it was 0.57 eV off (root mean square), and 0.28 eV too low on average. The difference between two contacts was 0.75 eV off, which is worse than the 0.25 eV of predicting none, as it makes barriers vary with the metal far more than measured ones do. Compounds and interface energies are unchecked. That comparison came before the search was made to favour stoichiometric faces, and a rerun of most of its cases was still worse than predicting none. The calculated gaps of ZnO and β-Ga₂O₃ are only 2.50 and 4.19 eV, against a measured 3.35 (as quoted in Allen's thesis, University of Canterbury, 2008) and 4.88 (as quoted by Mock et al., Physical Review B 96, 245205, 2017), so hole barriers are probably too low. So these values are this method's, and aren't known to be a real contact's.", "properties": {}}, "notes": ["every interface is clean and at 0 K; the search lets the outer 3 to 4 Å of each crystal mix, which for a reactive metal can take up most or all of the contact, as that may be only 11 Å thick", "the search is short and can miss the lowest arrangement, and the barriers have no image lowering or band bending", "the k-mesh is shifted to leave out the zone's centre, so states at a band's very edge aren't sampled; a negative barrier means that the Fermi level lies in the band, and its size is rough", "VASP supplied the band edges' small steps from the k-mesh to the true extrema, and the spin–orbit shift", "in choosing the cells, any more or less O than a stoichiometric face has was priced at whichever end of the semiconductor's range of chemical potentials favours it least", "the learned potential has no spin; in r²SCAN the moments were set parallel and no other order was tried, though the real crystal may be antiferromagnetic or nonmagnetic"], "caution": "Some of these results are doubtful; see the notes after them.", "electron_barrier_eV": -0.28, "hole_barrier_eV": 2.78, "hse06_band_gap_eV": 2.5, "interface_energy_J_per_m2": -0.44, "interface_energy_with_no_reservoir_J_per_m2": 0.41, "values_are": "means over the cells", "cells_without_a_result": 0, "barrier_standard_error_eV": 0.27, "barrier_standard_error_is": "from the 0.27 eV by which such a contact's cells usually scatter", "chemical_potentials_against_the_elements_eV": {"Zn": -1.64, "O": -1.64, "Ti": -0.37, "Co": -0.19}, "cells": [{"contact_face": "(100)", "contact_strains_percent": [4.2, -3.1], "area_angstrom2": 67.7, "formula": "Co40O67Ti26Zn64", "electron_barrier_eV": -0.28, "hole_barrier_eV": 2.78, "interface_energy_J_per_m2": -0.44, "rough_electron_barriers_at_the_semiconductors_upper_and_lower_faces_from_the_field_in_its_middle_eV": [-0.14, -0.41], "k_mesh": [4, 4, 1], "largest_force_eV_per_angstrom": 0.102, "relaxation_settled": true, "thickest_mixed_layer_angstrom": 1.9, "contact_atoms": 66, "contact_atoms_over_3.6_angstrom_from_the_semiconductors": 33, "structure_from_the_learned_potential": {"lattice_angstrom": [[-6.478, 0.0, 0.0], [-3.239, -10.451, 0.0], [-0.118, -0.369, 35.267]], "species": ["Ti", "Ti", "Ti", "Co", "Co", "Co", "Co", "Co", "Co", "Ti", "Ti", "Ti", "Co", "Co", "Co", "Co", "Zn", "Co", "Ti", "O", "O", "Ti", "Ti", "Ti", "O", "Zn", "Zn", "Zn", "O", "O", "Zn", "O", "O", "O", "O", "O", "O", "Zn", "Zn", "Zn", "Zn", "Zn", "O", "O", "Zn", "O", "O", "Zn", "Zn", "Zn", "O", "Zn", "O", "Zn", "O", "Zn", "O", "Zn", "O", "Zn", "O", "Zn", "O", "Zn", "O", "Zn", "O", "Zn", "O", "Zn", "O", "Zn", "O", "Zn", "O", "Zn", "O", "Zn", "O", "Zn", "O", "Zn", "O", "Zn", "O", "Zn", "O", "Zn", "O", "Zn", "O", "Zn", "O", "Zn", "O", "Zn", "O", "Zn", "O", "Zn", "O", "Zn", "O", "Zn", "O", "Zn", "O", "Zn", "O", "Zn", "O", "Zn", "O", "Zn", "Zn", "Zn", "Zn", "O", "O", "O", "O", "Zn", "O", "O", "Zn", "O", "Zn", "Zn", "O", "Zn", "Zn", "O", "Zn", "Zn", "O", "O", "O", "Zn", "O", "O", "O", "Zn", "Zn", "Zn", "O", "O", "Zn", "Ti", "Zn", "O", "Ti", "O", "O", "Ti", "Ti", "Co", "Co", "Zn", "Co", "Co", "Co", "Ti", "Ti", "Ti", "Co", "Co", "Co", "Co", "Co", "Co", "Ti", "Ti", "Ti", "Co", "Co", "Co", "Co", "Co", "Co", "Ti", "Ti", "Ti", "Co", "Co", "Co", "Co", "Co", "Co", "Ti", "Ti", "Ti", "Co", "Co", "Co", "Co", "Co", "Co"], "cartesian_positions_angstrom": [[-5.102, -7.693, -14.28], [-5.18, -0.849, -14.207], [-1.863, -4.093, -14.239], [-5.785, -5.296, -13.586], [-4.36, -3.403, -13.416], [-2.876, -8.512, -13.379], [-3.012, -1.499, -13.284], [-7.456, -6.964, -13.361], [-4.351, -10.41, -13.289], [-6.77, -9.341, -12.715], [-3.36, -6.096, -12.705], [-6.957, -2.155, -12.191], [-7.492, -4.987, -12.126], [-8.899, -10.289, -11.938], [-5.713, -6.857, -11.844], [-4.472, -8.753, -11.63], [-2.758, -3.454, -11.664], [-4.71, -1.985, -11.499], [-5.355, -4.467, -10.964], [-4.088, -5.901, -10.924], [-1.407, -1.838, -10.454], [-4.951, -10.402, -10.285], [-8.415, -9.5, -10.057], [-7.976, -5.536, -10.074], [-8.244, -7.523, -9.87], [-6.211, -7.817, -9.503], [-3.804, -7.477, -9.487], [-6.063, -2.052, -9.423], [-6.605, -9.91, -9.334], [-6.352, -4.794, -9.363], [-3.482, -2.65, -9.354], [-2.68, -4.486, -9.137], [-3.404, -10.203, -9.107], [-6.48, -7.255, -7.576], [-3.363, -7.19, -7.559], [-3.217, -2.015, -7.525], [-6.43, -2.052, -7.496], [-6.395, -5.269, -7.412], [-3.291, -0.057, -7.371], [-3.165, -5.234, -7.367], [-0.064, -0.108, -7.155], [-8.153, -7.805, -6.654], [-4.798, -4.61, -6.528], [-8.125, -9.8, -6.523], [-1.593, -2.684, -6.582], [-4.943, -9.829, -6.478], [-1.521, -4.646, -6.486], [-4.913, -7.847, -6.526], [-4.824, -2.648, -6.514], [-1.615, -5.263, -4.611], [-8.106, -7.241, -4.745], [-4.858, -5.229, -4.629], [-4.862, -7.204, -4.686], [-8.092, -10.433, -4.623], [-4.856, -1.964, -4.691], [-4.867, -10.482, -4.594], [-1.615, -2.002, -4.723], [-3.239, -7.831, -3.74], [-3.239, -9.811, -3.74], [-6.478, -7.831, -3.74], [-6.478, -9.811, -3.74], [-6.478, -2.605, -3.74], [-6.478, -4.585, -3.74], [-3.239, -2.605, -3.74], [-3.239, -4.585, -3.74], [-6.478, -5.218, -1.87], [-6.478, -7.198, -1.87], [-3.239, -5.218, -1.87], [-3.239, -7.198, -1.87], [-6.478, -10.444, -1.87], [-3.239, -1.973, -1.87], [-3.239, -10.444, -1.87], [-6.478, -1.973, -1.87], [-8.097, -7.831, -0.935], [-8.097, -9.811, -0.935], [-4.858, -7.831, -0.935], [-4.858, -9.811, -0.935], [-4.858, -2.605, -0.935], [-4.858, -4.585, -0.935], [-1.619, -2.605, -0.935], [-1.619, -4.585, -0.935], [-4.858, -5.218, 0.935], [-4.858, -7.198, 0.935], [-1.619, -5.218, 0.935], [-8.097, -7.198, 0.935], [-4.858, -10.444, 0.935], [-1.619, -1.973, 0.935], [-8.097, -10.444, 0.935], [-4.858, -1.973, 0.935], [-6.478, -7.831, 1.87], [-6.478, -9.811, 1.87], [-3.239, -7.831, 1.87], [-3.239, -9.811, 1.87], [-3.239, -2.605, 1.87], [-3.239, -4.585, 1.87], [-6.478, -2.605, 1.87], [-6.478, -4.585, 1.87], [-3.239, -5.218, 3.74], [-3.239, -7.198, 3.74], [-6.478, -5.218, 3.74], [-6.478, -7.198, 3.74], [-3.239, -10.444, 3.74], [-6.478, -1.973, 3.74], [-6.478, -10.444, 3.74], [-3.239, -1.973, 3.74], [-4.858, -7.823, 4.661], [-4.857, -9.802, 4.686], [-8.098, -7.845, 4.66], [-8.097, -9.827, 4.715], [-1.618, -2.618, 4.61], [-1.621, -4.591, 4.658], [-4.86, -2.606, 4.651], [-4.859, -4.587, 4.677], [-8.113, -5.281, 6.469], [-4.87, -5.245, 6.515], [-1.605, 0.006, 6.519], [-4.85, -0.017, 6.563], [-1.599, -1.963, 6.478], [-4.858, -2.001, 6.562], [-4.859, -7.23, 6.577], [-8.106, -7.257, 6.587], [-3.181, -2.668, 7.342], [-6.515, -4.633, 7.419], [-3.23, -4.644, 7.432], [-6.517, -2.655, 7.395], [-6.454, -9.832, 7.518], [-6.472, -7.858, 7.484], [-3.255, -7.862, 7.499], [-3.238, -9.842, 7.542], [-6.607, -5.342, 9.232], [-3.191, -5.347, 9.263], [-3.098, -1.975, 9.22], [-3.106, -0.021, 9.326], [-0.052, -0.029, 9.358], [-6.546, -1.988, 9.316], [-6.484, -7.326, 9.446], [-3.274, -7.334, 9.471], [-4.81, -2.744, 9.683], [-4.901, -4.676, 9.913], [-1.656, -4.618, 10.204], [-8.039, -9.977, 10.336], [-8.117, -7.925, 10.346], [-1.627, -2.589, 10.396], [-4.888, -7.844, 10.444], [-4.824, -9.877, 10.53], [-4.508, -2.453, 11.643], [-5.111, -4.724, 11.795], [-4.779, -0.66, 11.873], [-1.604, -4.382, 12.188], [-7.984, -7.474, 12.225], [-4.754, -10.02, 12.544], [-5.212, -8.072, 12.695], [-6.453, -0.808, 12.682], [-6.581, -6.531, 13.156], [-3.608, -2.873, 13.296], [-1.32, -2.078, 13.579], [-2.666, -6.873, 13.622], [-7.734, -8.999, 13.669], [-3.242, -0.494, 13.696], [-6.27, -3.984, 13.798], [-4.101, -5.271, 13.86], [-5.59, -1.019, 14.621], [-5.043, -8.145, 14.737], [-1.862, -4.672, 14.78], [-1.39, -0.155, 15.266], [-7.573, -7.229, 15.363], [-4.662, -3.567, 15.428], [-2.861, -8.797, 15.402], [-5.763, -5.666, 15.398], [-2.818, -2.012, 15.5], [-6.906, -9.869, 16.222], [-6.915, -2.817, 16.264], [-3.567, -6.35, 16.304], [-6.075, -0.273, 16.878], [-6.06, -7.284, 17.087], [-2.891, -3.826, 16.998], [-4.442, -2.026, 17.146], [-4.451, -9.048, 17.086], [-7.521, -5.416, 16.959], [-8.466, -8.142, 17.85], [-5.253, -4.597, 17.862], [-2.038, -1.073, 17.865], [-4.495, -0.2, 18.616], [-4.396, -7.262, 18.655], [-1.229, -3.712, 18.613], [-6.199, -1.87, 18.704], [-6.07, -8.967, 18.717], [-2.698, -5.598, 18.549], [-3.649, -9.853, 19.508], [-6.88, -6.376, 19.447], [-3.634, -2.841, 19.423], [-2.824, -0.306, 20.266], [-2.721, -7.214, 20.224], [-6.014, -3.751, 20.217], [-1.31, -2.126, 20.441], [-7.739, -9.058, 20.322], [-4.288, -5.391, 20.146]]}, "structure_relaxed_in_r2scan": {"lattice_angstrom": [[-6.478, 0.0, 0.0], [-3.239, -10.451, 0.0], [-0.147, -0.43, 35.599]], "species": ["Ti", "Ti", "Ti", "Co", "Co", "Co", "Co", "Co", "Co", "Ti", "Ti", "Ti", "Co", "Co", "Co", "Co", "Zn", "Co", "Ti", "O", "O", "Ti", "Ti", "Ti", "O", "Zn", "Zn", "Zn", "O", "O", "Zn", "O", "O", "O", "O", "O", "O", "Zn", "Zn", "Zn", "Zn", "Zn", "O", "O", "Zn", "O", "O", "Zn", "Zn", "Zn", "O", "Zn", "O", "Zn", "O", "Zn", "O", "Zn", "O", "Zn", "O", "Zn", "O", "Zn", "O", "Zn", "O", "Zn", "O", "Zn", "O", "Zn", "O", "Zn", "O", "Zn", "O", "Zn", "O", "Zn", "O", "Zn", "O", "Zn", "O", "Zn", "O", "Zn", "O", "Zn", "O", "Zn", "O", "Zn", "O", "Zn", "O", "Zn", "O", "Zn", "O", "Zn", "O", "Zn", "O", "Zn", "O", "Zn", "O", "Zn", "O", "Zn", "O", "Zn", "Zn", "Zn", "Zn", "O", "O", "O", "O", "Zn", "O", "O", "Zn", "O", "Zn", "Zn", "O", "Zn", "Zn", "O", "Zn", "Zn", "O", "O", "O", "Zn", "O", "O", "O", "Zn", "Zn", "Zn", "O", "O", "Zn", "Ti", "Zn", "O", "Ti", "O", "O", "Ti", "Ti", "Co", "Co", "Zn", "Co", "Co", "Co", "Ti", "Ti", "Ti", "Co", "Co", "Co", "Co", "Co", "Co", "Ti", "Ti", "Ti", "Co", "Co", "Co", "Co", "Co", "Co", "Ti", "Ti", "Ti", "Co", "Co", "Co", "Co", "Co", "Co", "Ti", "Ti", "Ti", "Co", "Co", "Co", "Co", "Co", "Co"], "cartesian_positions_angstrom": [[-5.088, -7.625, -14.378], [-5.183, -0.744, -14.297], [-1.909, -3.965, -14.269], [-5.916, -5.031, -13.619], [-4.413, -3.258, -13.44], [-2.801, -8.463, -13.502], [-2.941, -1.509, -13.419], [-7.482, -6.807, -13.514], [-4.387, -10.332, -13.365], [-6.771, -9.287, -12.789], [-3.383, -5.987, -12.697], [-6.995, -2.062, -12.234], [-7.561, -4.922, -12.122], [-8.877, -10.221, -12.031], [-5.766, -6.838, -11.938], [-4.418, -8.641, -11.752], [-2.779, -3.394, -11.688], [-4.667, -1.829, -11.507], [-5.402, -4.362, -10.978], [-4.17, -5.817, -10.952], [-1.386, -1.749, -10.496], [-4.927, -10.338, -10.328], [-8.391, -9.47, -10.057], [-7.962, -5.48, -10.053], [-8.214, -7.484, -9.879], [-6.189, -7.784, -9.487], [-3.778, -7.422, -9.564], [-6.067, -2.011, -9.455], [-6.563, -9.854, -9.326], [-6.345, -4.723, -9.344], [-3.513, -2.64, -9.373], [-2.703, -4.454, -9.12], [-3.392, -10.171, -9.121], [-6.472, -7.219, -7.558], [-3.357, -7.178, -7.577], [-3.222, -1.981, -7.521], [-6.44, -2.02, -7.505], [-6.399, -5.231, -7.425], [-3.277, -0.029, -7.4], [-3.174, -5.222, -7.388], [-0.06, -0.076, -7.187], [-8.151, -7.783, -6.666], [-4.799, -4.59, -6.518], [-8.118, -9.78, -6.53], [-1.603, -2.672, -6.605], [-4.936, -9.808, -6.477], [-1.526, -4.632, -6.472], [-4.898, -7.825, -6.539], [-4.83, -2.621, -6.532], [-1.614, -5.259, -4.622], [-8.105, -7.237, -4.736], [-4.858, -5.226, -4.641], [-4.862, -7.2, -4.678], [-8.09, -10.426, -4.645], [-4.856, -1.959, -4.684], [-4.868, -10.481, -4.612], [-1.617, -1.999, -4.719], [-3.239, -7.831, -3.74], [-3.239, -9.811, -3.74], [-6.478, -7.831, -3.74], [-6.478, -9.811, -3.74], [-6.478, -2.605, -3.74], [-6.478, -4.585, -3.74], [-3.239, -2.605, -3.74], [-3.239, -4.585, -3.74], [-6.478, -5.218, -1.87], [-6.478, -7.198, -1.87], [-3.239, -5.218, -1.87], [-3.239, -7.198, -1.87], [-6.478, -10.444, -1.87], [-3.239, -1.973, -1.87], [-3.239, -10.444, -1.87], [-6.478, -1.973, -1.87], [-8.097, -7.831, -0.935], [-8.097, -9.811, -0.935], [-4.858, -7.831, -0.935], [-4.858, -9.811, -0.935], [-4.858, -2.605, -0.935], [-4.858, -4.585, -0.935], [-1.619, -2.605, -0.935], [-1.619, -4.585, -0.935], [-4.858, -5.218, 0.935], [-4.858, -7.198, 0.935], [-1.619, -5.218, 0.935], [-8.097, -7.198, 0.935], [-4.858, -10.444, 0.935], [-1.619, -1.973, 0.935], [-8.097, -10.444, 0.935], [-4.858, -1.973, 0.935], [-6.478, -7.831, 1.87], [-6.478, -9.811, 1.87], [-3.239, -7.831, 1.87], [-3.239, -9.811, 1.87], [-3.239, -2.605, 1.87], [-3.239, -4.585, 1.87], [-6.478, -2.605, 1.87], [-6.478, -4.585, 1.87], [-3.239, -5.218, 3.74], [-3.239, -7.198, 3.74], [-6.478, -5.218, 3.74], [-6.478, -7.198, 3.74], [-3.239, -10.444, 3.74], [-6.478, -1.973, 3.74], [-6.478, -10.444, 3.74], [-3.239, -1.973, 3.74], [-4.857, -7.815, 4.678], [-4.856, -9.795, 4.67], [-8.098, -7.843, 4.675], [-8.096, -9.825, 4.702], [-1.618, -2.615, 4.63], [-1.62, -4.587, 4.645], [-4.86, -2.599, 4.681], [-4.859, -4.582, 4.67], [-8.108, -5.264, 6.472], [-4.869, -5.215, 6.531], [-1.6, 0.019, 6.516], [-4.846, -0.011, 6.565], [-1.61, -1.951, 6.483], [-4.864, -1.995, 6.585], [-4.848, -7.205, 6.575], [-8.101, -7.241, 6.582], [-3.175, -2.639, 7.413], [-6.519, -4.608, 7.413], [-3.22, -4.617, 7.417], [-6.54, -2.63, 7.451], [-6.449, -9.811, 7.492], [-6.462, -7.834, 7.5], [-3.25, -7.846, 7.522], [-3.235, -9.824, 7.522], [-6.615, -5.301, 9.255], [-3.168, -5.32, 9.262], [-3.119, -1.945, 9.28], [-3.088, 0.014, 9.316], [-0.034, -0.008, 9.355], [-6.579, -1.967, 9.355], [-6.459, -7.286, 9.43], [-3.252, -7.307, 9.47], [-4.841, -2.726, 9.712], [-4.886, -4.654, 9.884], [-1.66, -4.59, 10.228], [-8.026, -9.934, 10.304], [-8.086, -7.902, 10.349], [-1.654, -2.543, 10.564], [-4.873, -7.787, 10.482], [-4.812, -9.83, 10.468], [-4.586, -2.47, 11.67], [-5.01, -4.757, 11.776], [-4.701, -0.645, 11.836], [-1.711, -4.511, 12.214], [-7.891, -7.476, 12.22], [-4.731, -9.99, 12.48], [-5.057, -8.049, 12.603], [-6.376, -0.652, 12.667], [-6.504, -6.498, 13.155], [-3.641, -2.858, 13.301], [-1.313, -2.155, 13.501], [-2.678, -6.951, 13.661], [-7.62, -8.954, 13.694], [-3.188, -0.465, 13.639], [-6.266, -3.942, 13.772], [-4.113, -5.288, 13.9], [-5.625, -0.824, 14.579], [-5.035, -8.148, 14.671], [-1.878, -4.608, 14.825], [-1.355, -0.176, 15.355], [-7.659, -7.205, 15.46], [-4.559, -3.616, 15.497], [-2.854, -8.801, 15.428], [-5.936, -5.523, 15.51], [-2.811, -1.939, 15.497], [-6.928, -9.807, 16.21], [-6.847, -2.743, 16.276], [-3.657, -6.306, 16.341], [-6.131, -0.188, 17.075], [-6.093, -7.224, 17.155], [-2.869, -3.684, 17.135], [-4.477, -1.911, 17.118], [-4.482, -8.957, 17.143], [-7.659, -5.431, 17.147], [-8.524, -8.111, 17.983], [-5.296, -4.548, 17.972], [-2.064, -1.052, 17.94], [-4.493, -0.205, 18.765], [-4.464, -7.191, 18.792], [-1.234, -3.656, 18.767], [-6.131, -1.909, 18.784], [-6.095, -8.948, 18.814], [-2.821, -5.432, 18.77], [-3.687, -9.871, 19.653], [-6.914, -6.291, 19.626], [-3.668, -2.783, 19.596], [-2.884, -0.229, 20.484], [-2.803, -7.169, 20.422], [-6.079, -3.655, 20.426], [-1.292, -1.982, 20.525], [-7.754, -8.966, 20.446], [-4.398, -5.417, 20.437]]}}], "notes_on_the_results": {"notes": ["at electron barriers under 0.37 eV the Fermi level is inside r²SCAN's own conduction band, whose electrons may hold the barrier up", "in its cell the two crystals have mixed, so the interface isn't abrupt: the barrier there is that of the mixed layer found, and not of the contact's own crystal and face, and the interface energy includes the heat of that reaction, as far as this thin cell and short search let it go", "the search could add or remove atoms at the chemical potentials given, as if from a reservoir, and the interface energy includes what that gained; had the two crystals been their only source, with pure elements left over, the same cells would give 0.41 J/m², or less if those elements reacted in turn"]}, "run_times": ["structure search with the learned potential PET-MAD (197 atoms): 1,727 s on 16 vCPUs (AMD EPYC).", "r²SCAN relaxation in our DFT code (197 atoms): 2,072 s on 16 vCPUs (Intel Xeon).", "r²SCAN single point in our DFT code (197 atoms): 4,048 s on 60 vCPUs (Intel Xeon)."]}